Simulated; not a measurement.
{"material": "amorphous C₆₃Si₃₂H₅ at 2.841 g/cm³", "nominal_atomic_percent": {"C": 63.0, "H": 5.0, "Si": 32.0}, "how_its_cells_were_made": "Learned potentials (NEPs) cooled 6 melts of about 104 atoms (starting temperature 4000 K) at 8.8 to 140 K/ps, at the stated density. Of several coolings of each, the amorphous one of lowest energy was annealed by the learned potential PET-MAD. The amorphous ones were 2 from NEP89 and 4 from the NEP fitted to PBEsol. VASP, in r²SCAN+rVV10 without spin, then relaxed each glass's atoms at 0 K. Springs hindered gas molecules from forming while it was hot. The density is an input. So fast a quench leaves far more dangling bonds than a real film has, and the composition may really crystallise or unmix.", "cell": "Number 5 of 6. One cell's values scatter about the glass's.", "atoms_in_the_cell": {"C": 65, "H": 6, "Si": 33}, "structure": {"method": "A learned potential's quench, last relaxed in r²SCAN+rVV10 by our DFT code.", "cubic_cell_side_angstrom": 10.005, "positions_angstrom": {"C": [[3.89, 7.86, 5.1], [2.91, 6.47, 2.33], [2.24, 3.22, 9.24], [3.8, 9.37, 2.23], [1.09, 4.27, 9.31], [3.59, 2.29, 3.44], [5.93, 1.84, 9.3], [7.28, 4.88, 2.41], [8.69, 9.04, 8.18], [9.42, 2.59, 9.43], [4.68, 1.47, 0.14], [1.06, 7.7, 3.72], [3.63, 2.08, 5.09], [9.17, 3.59, 5.96], [0.04, 3.26, 7.2], [8.37, 6.09, 4.39], [2.37, 2.4, 8.18], [0.63, 9.75, 6.72], [4.59, 3.05, 0.63], [8.64, 5.15, 3.25], [6.32, 3.44, 4.45], [7.15, 5.93, 5.3], [8.84, 1.97, 3.53], [6.06, 1.96, 7.8], [8.78, 7.11, 1.14], [9.62, 0.04, 7.77], [1.42, 6.89, 2.48], [9.03, 0.2, 0.82], [1.44, 3.4, 4.03], [3.28, 3.73, 0.18], [1.07, 8.34, 2.33], [6.43, 8.87, 5.84], [8.7, 7.71, 7.54], [8.68, 9.02, 3.69], [1.11, 8.36, 6.67], [2.21, 5.62, 5.16], [1.99, 5.44, 8.74], [1.85, 9.91, 9.73], [2.18, 4.72, 4.05], [2.95, 4.99, 2.78], [5.87, 5.95, 4.16], [6.13, 0.45, 3.02], [5.98, 7.23, 3.15], [9.8, 3.81, 8.59], [6.08, 4.63, 3.39], [0.47, 4.3, 0.85], [4.05, 0.64, 5.26], [6.04, 3.23, 9.91], [1.67, 6.87, 9.26], [7.44, 5.01, 8.92], [6.17, 8.91, 0.28], [4.22, 4.81, 6.62], [1.56, 3.05, 7.02], [8.8, 4.94, 8.79], [0.62, 0.79, 5.65], [1.23, 1.15, 2.55], [9.81, 7.49, 6.51], [3.88, 9.2, 7.99], [9.31, 3.17, 0.83], [6.97, 6.36, 9.37], [5.92, 6.82, 8.31], [6.44, 3.23, 7.44], [3.43, 5.13, 9.48], [6.3, 4.1, 8.66], [2.08, 2.44, 2.92]], "H": [[7.86, 1.26, 6.13], [0.04, 6.41, 6.57], [6.78, 1.16, 9.53], [7.08, 9.64, 6.26], [8.44, 2.25, 9.05], [6.02, 1.1, 7.15]], "Si": [[5.31, 0.05, 1.34], [4.56, 9.23, 6.19], [4.51, 3.75, 2.58], [8.89, 6.76, 9.24], [2.06, 8.43, 8.4], [1.84, 2.21, 5.46], [9.21, 1.71, 6.51], [7.76, 9.41, 9.76], [4.25, 6.07, 5.24], [4.89, 5.28, 8.26], [9.31, 8.68, 1.92], [9.93, 5.83, 1.88], [9.4, 7.56, 4.61], [9.87, 0.51, 3.99], [6.97, 6.59, 1.44], [2.08, 9.72, 1.64], [4.92, 8.13, 9.2], [9.56, 1.68, 1.86], [3.29, 0.79, 8.9], [0.22, 0.77, 9.4], [3.21, 6.76, 0.39], [6.98, 7.29, 6.73], [6.81, 8.9, 3.93], [2.33, 4.79, 6.88], [2.09, 3.81, 1.63], [4.34, 0.59, 3.52], [7.42, 3.4, 1.29], [9.53, 3.59, 4.15], [7.03, 2.05, 3.24], [7.4, 4.09, 5.89], [4.89, 3.3, 5.74], [4.15, 7.76, 3.11], [2.11, 7.6, 5.21]]}}, "density": {"method": "It's an input.", "g_per_cm3": 2.84}, "pressure": {"method": "The static pressure at that density, in r²SCAN+rVV10 by our DFT code.", "known_error": "It was within 1.5 GPa of VASP's in 19 films. It depends on the quench, and isn't a prediction of a deposited film's stress.", "gpa": -2.1}, "thermal_conductivity": {"method": "Calculated by the harmonic theory of Allen and Feldman, in r²SCAN+rVV10 without spin, by our plane-wave PAW DFT code. That relaxed the cell's atoms again at its volume, to 0.003 eV/Å, and found its force constants by perturbation theory, at 500 eV and the k-point (¼, ¼, ¼). They were interpolated to 4×4×4 wavevectors. The long-ranged forces of the Born charges are left out in this cell, where the filled and empty levels at that k-point, which may be a defect's, lie within 0.5 eV, and the levels there are smeared by 0.05 eV. A mode's diffusivity sums its couplings to the others by the heat flux, and we gave that sum's delta function a Gaussian's standard deviation of 2.1 meV, which is four spacings of the lower half of the modes. The modes have Bose–Einstein statistics, and the structure is frozen at every temperature. Anharmonicity, the long free paths of sound waves, any electrons' heat and a film's interfaces are left out.", "known_error": "It failed its check, and can read far too low. For 17 films of silicon nitride, silicon and carbon at room temperature, it gave a median 0.7 of the measured value, and 0.4 to 1.0 for eight in ten. It told them apart no better than one constant does. Hydrogenated silicon came out at a third of the measured value, and a bulk diamond-like carbon at under a tenth. Three carbon films read 0.8 to 1.5 at room temperature, and 0.4 to 0.9 at 100 K.", "cautions": ["Some of these results are doubtful; see the notes after them."], "at_300_k_w_per_m_k": 1.33, "along_x_y_and_z_at_300_k_w_per_m_k": [1.31, 1.29, 1.4], "by_temperature_w_per_m_k": {"100 K": 0.492, "150 K": 0.811, "200 K": 1.05, "250 K": 1.21, "300 K": 1.33, "400 K": 1.48, "500 K": 1.57, "600 K": 1.62}, "notes_on_the_results": {"cautions": ["In this cell, halving or doubling the Gaussian changes the value at 300 K by 12%.", "In this cell, halving or doubling the Gaussian changes the value at 100 K by 27%."]}}, "run_times": ["r²SCAN+rVV10 relaxation, perturbation theory and Allen–Feldman sums in our DFT code (104 atoms): 421 s on 16 vCPUs (AMD EPYC)."]}